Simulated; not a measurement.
{"property": "formation energy and charge levels of a defect in a 2D semiconductor or insulator", "host": "monolayer MoSe₂ (2H)", "formula": "MoSe2", "defect": "Ge on a site of Mo", "symbol": "Ge_Mo", "series": ["Atoms on a site of Mo, in monolayer MoSe₂, with what is put in changing", "Monolayers with Ge on the site of a cation, with the host changing"], "method": "Plane-wave PAW DFT in our DFT code, on a free-standing monolayer that repeats only in its plane, with no symmetry and no vibrations. r²SCAN+rVV10 made 80 rough relaxations in a cell of 48 sites at one k-point, from different sites, remade bonds, random moves and net spins, and from the lowest neutral shapes among 120 relaxations in the learned potential PET-MAD and in another. r²SCAN+rVV10 relaxed the lowest few at each charge in the main cell of 108 sites at Γ, and HSE06, which has no dispersion here, relaxed the lowest few of those, and each charge's shape at the next. r²SCAN+rVV10 also tried HSE06's lowest. rev-vdW-DF2 relaxed only r²SCAN+rVV10's lowest, or failing that HSE06's. Each of these three functionals has its own lattice, which is held. Forces were brought under 0.025 eV/Å. The charges from −2 to +2 were tried. The screened hybrid is a single point on HSE06's structure. It is r²SCAN with a share of exact exchange that follows the sheet's calculated screening, from 6% at short range to 100% at long range. Spin–orbit coupling is only in the values that name it, which are single points with any moment along the normal. Each listed charge's lowest state in the main cell was tested by our DFT code's search for lower electronic states. A charged cell is corrected to a lone defect by our own form of the dielectric-slab correction (after Komsa and others, Phys. Rev. X 4, 031044), with r²SCAN+rVV10's static polarisabilities and the far atoms' potentials.", "lab_check_and_known_error": "This kind missed its lab check for levels, sites and ionisation energies, and passed it for the type of doping. The levels were measured by tunnelling in Mo and W dichalcogenides on substrates, while these sheets are free, and are themselves uncertain by 0.1 to 0.35 eV. With spin–orbit shifts added, HSE06's one-electron levels missed 21 measured depths by 0.30 eV on average (14% of the gap, against a mark of 10%), mostly by being shallower, and ordered 87% of clearly different pairs rightly. Its charge transition levels missed 12 by 0.29 eV (15%), the screened hybrid's by 0.27 (14%), and both ordered only 55% rightly. HSE06 had the measured type of doping in 24 of 26 cases, and the site, shape or spin in 10 of 14, some of them measured on thicker crystals, and two hosts' ionisation energies missed by 3% on average. Before doubtful measurements were set aside those were 25 of 29, 10 of 15 and, for three hosts, 6%. No formation energy was checked against a measurement. In r²SCAN+rVV10, and mostly in Mo and W dichalcogenides, a cell about twice as large moved formation energies and levels by 0.02 eV on average (under 1% of the mean energy or gap), though a shallow carrier's can move by 0.2. In that functional VASP repeated 49 formation energies to 0.02 eV on average (0.7% of their mean size), and 99 levels to under 0.01 eV (0.3% of the gap). In 59 cases from across this kind, a search with three times the starts found an HSE06 state that was over 0.1 eV lower (4% of a typical gap) at 10 of 195 charges, by up to 0.85 eV, though at none in a Mo or W dichalcogenide.", "definitions": "A defect counts as named while its guests stay near their sites and no other atom leaves its own by most of a bond. Other defects of the same atoms, such as swaps, weren't searched in full. Charge transition levels are thermodynamic, between the lowest shapes and spins found at each charge, and include the weakly screened energy of charging a sheet in vacuum. Of the band gaps, only the screened hybrid's and G₀W₀'s have that energy too, so a level just beyond another method's edge (a negative depth) can be inside a free sheet's gap. The screened hybrid's depths can be a few tenths of an eV too large, as its gap is mostly wider than G₀W₀'s and lacks spin–orbit coupling. A substrate or a dielectric would narrow the gap, and make donors and acceptors shallower. A carrier spreads over the cell if its mean weight on the outer half of the atoms is over 60% of that on all. A charge that is only such a carrier isn't counted, and a method that doesn't hold a charge has no value for its levels. A defect that is positive at mid-gap acts as a donor, and one that is negative as an acceptor, while a neutral one may still be a deep trap. There two charges are given where a level lies within 0.1 eV, and a neutral defect's spread carrier counts as given up. The screening length is 2π times the in-plane polarisability. One-electron levels are Kohn–Sham eigenvalues above that method's valence band, aligned by the far atoms with no charge correction. They're among the ten bands on either side of the last filled one, less those that spread over the cell. Without spin or spin–orbit coupling each holds two electrons. HSE06's solid reservoirs have r²SCAN+rVV10's cells, which are scaled to its own minimum unless they hold layers, chains or molecules. In a limit that is rich in one of the host's elements, the monolayer sets the other's, and no further compound is considered. A method in which the monolayer is unstable against its elements has no such limits. Heights count from the bent sheet, and nearest atoms are in Å from the defect's middle, with z along the normal. Moments are Hirshfeld's. A small v is a vacancy.", "notes": ["Ge_Mo(+1) has another spin within 0.05 eV in HSE06, so its spin is undecided.", "Ge_Mo(+1) has opposed moments in HSE06, which favours them, so it may be a broken-symmetry stand-in for the true spin state. Its largest moment is 0.4 μB there, and 0.4 in r²SCAN+rVV10.", "Ge_Mo(0) is counted, in r²SCAN+rVV10 and the runs that start from it, with another shape. There: One Ge lies on a site of Mo, with 6 Se at 2.57 Å.", "Ge_Mo(0) has another spin within 0.05 eV in HSE06, so its spin is undecided.", "In HSE06 the level to the charge +2 lies well inside the valence band, and isn't listed.", "In HSE06 the charge -2 is stable over less than 0.15 eV, which is within the method's error."], "host_values": {"lattice_constants_Å": {"HSE06": [3.281], "r²SCAN+rVV10": [3.304], "rev-vdW-DF2": [3.304]}, "bonds_in_HSE06_Å": {"Mo–Se": [2.51]}, "band_gap_eV": {"HSE06": 1.98, "screened hybrid": 2.44, "r²SCAN+rVV10": 1.57, "rev-vdW-DF2": 1.49, "r²SCAN+rVV10 with spin–orbit coupling": 1.46, "G₀W₀ from r²SCAN, on HSE06's structure": 2.18}, "valence_band_from_the_vacuum_eV": {"HSE06": -5.72, "screened hybrid": -5.99, "r²SCAN+rVV10": -5.58, "rev-vdW-DF2": -5.53, "r²SCAN+rVV10 with spin–orbit coupling": -5.48}, "static_screening_length_in_r²SCAN+rVV10_Å": 49.5, "carriers_trapped_by_the_perfect_sheet": {"about": "In the same cells and methods, the sheet with no defect was searched for a pair of holes or of electrons that traps itself, from joined atoms and broken bonds, and in HSE06 for a single carrier, from a few distortions. A positive depth means that they are lower trapped than in the band, and a negative one that the state is metastable. No barrier to trapping was calculated, and none of this was checked against a measurement.", "states": [{"carriers": "an electron", "structure_in_HSE06": "No bond is made or broken. The largest moment is 0.53 μB, on Mo.", "transition": "(0/-1)", "below_the_conduction_band_eV": {"HSE06": -0.29, "screened hybrid": -0.07}}]}, "formation_energy_eV_per_formula_unit": {"HSE06": -2.31, "r²SCAN+rVV10": -2.05, "rev-vdW-DF2": -1.85}}, "formation_energy_when_neutral_eV": {"caution": "Some of these results are doubtful; see the notes after them.", "from diamond-structure Ge and bcc Mo": {"HSE06": 4.8, "r²SCAN+rVV10": 4.5, "rev-vdW-DF2": 4.28}, "on the two limits": "They are lower bounds, since a guest's own compounds with the host's elements may form first, which can raise them by several eV.", "Mo-rich, with Ge from diamond-structure Ge": {"HSE06": 4.8, "r²SCAN+rVV10": 4.5, "rev-vdW-DF2": 4.28}, "Se-rich, with Ge from diamond-structure Ge": {"HSE06": 2.49, "r²SCAN+rVV10": 2.46, "rev-vdW-DF2": 2.44}, "notes_on_the_results": {"caution": ["At the charge 0, r²SCAN+rVV10 has another shape or spin than HSE06, and rev-vdW-DF2 starts from that."]}}, "charge_with_the_Fermi_level_at_mid_gap": {"HSE06": "0 or -1", "screened hybrid": "0 or -1", "r²SCAN+rVV10": "0 or -1", "rev-vdW-DF2": "0 or -1"}, "charges_stable_within_the_gap": {"HSE06": [1, 0, -1, -2], "screened hybrid": [1, 0, -1, -2]}, "charge_transition_levels": [{"transition": "(+1/0)", "caution": "Some of these results are doubtful; see the notes after them.", "from_the_vacuum_eV": {"HSE06": -5.47, "screened hybrid": -5.51, "r²SCAN+rVV10": -5.53, "rev-vdW-DF2": -5.58, "r²SCAN+rVV10 with spin–orbit coupling": -5.52}, "above_the_valence_band_eV": {"HSE06": 0.26, "screened hybrid": 0.48, "r²SCAN+rVV10": 0.05, "rev-vdW-DF2": -0.05, "r²SCAN+rVV10 with spin–orbit coupling": -0.04}, "below_the_conduction_band_eV": {"HSE06": 1.72, "screened hybrid": 1.96, "r²SCAN+rVV10": 1.52, "rev-vdW-DF2": 1.54, "r²SCAN+rVV10 with spin–orbit coupling": 1.5}, "notes_on_the_results": {"caution": ["At the charge 0, r²SCAN+rVV10 has another shape or spin than HSE06, and rev-vdW-DF2 starts from that."]}}, {"transition": "(0/-1)", "caution": "Some of these results are doubtful; see the notes after them.", "from_the_vacuum_eV": {"HSE06": -4.72, "screened hybrid": -4.67, "r²SCAN+rVV10": -4.72, "rev-vdW-DF2": -4.75, "r²SCAN+rVV10 with spin–orbit coupling": -4.72}, "above_the_valence_band_eV": {"HSE06": 1.0, "screened hybrid": 1.32, "r²SCAN+rVV10": 0.86, "rev-vdW-DF2": 0.79, "r²SCAN+rVV10 with spin–orbit coupling": 0.76}, "below_the_conduction_band_eV": {"HSE06": 0.97, "screened hybrid": 1.12, "r²SCAN+rVV10": 0.71, "rev-vdW-DF2": 0.71, "r²SCAN+rVV10 with spin–orbit coupling": 0.7}, "notes_on_the_results": {"caution": ["At the charge 0, r²SCAN+rVV10 has another shape or spin than HSE06, and rev-vdW-DF2 starts from that."]}}, {"transition": "(-1/-2)", "from_the_vacuum_eV": {"HSE06": -3.87, "screened hybrid": -3.88, "r²SCAN+rVV10": -3.92, "rev-vdW-DF2": -3.96, "r²SCAN+rVV10 with spin–orbit coupling": -3.91}, "above_the_valence_band_eV": {"HSE06": 1.85, "screened hybrid": 2.11, "r²SCAN+rVV10": 1.66, "rev-vdW-DF2": 1.58, "r²SCAN+rVV10 with spin–orbit coupling": 1.57}, "below_the_conduction_band_eV": {"HSE06": 0.12, "screened hybrid": 0.33, "r²SCAN+rVV10": -0.09, "rev-vdW-DF2": -0.08, "r²SCAN+rVV10 with spin–orbit coupling": -0.11}}], "agreement_of_the_methods": "HSE06, r²SCAN+rVV10 and rev-vdW-DF2 agree on the sign of the formation energy from the elements, and span 0.52 eV, or 11% of the largest. HSE06, screened hybrid, r²SCAN+rVV10 and rev-vdW-DF2 agree on its charge at mid-gap, though a level lies close to there. From the vacuum, the 4 functionals' (+1/0) levels span 0.11 eV, or 6% of HSE06's gap. From the vacuum, the 4 functionals' (0/-1) levels span 0.08 eV, or 4% of HSE06's gap. From the vacuum, the 4 functionals' (-1/-2) levels span 0.09 eV, or 5% of HSE06's gap.", "states": [{"charge": 1, "method": "HSE06", "net_spin_μB": 1, "structure": "One Ge lies on a site of Mo, with 6 Se at 2.56 Å.", "largest_moments_μB": ["Mo 0.44", "Mo 0.44", "Mo -0.40", "Mo -0.40", "Mo 0.39", "Mo 0.39", "Mo -0.10"], "Bader_charges_e": ["Ge +1.03"], "one_electron_levels_in_the_gap_eV": {"HSE06": ["0.87: up, empty, 65% on Mo, 31% on Se", "1.62: up, empty, 72% on Mo, 28% on Se", "1.66: up, empty, 60% on Se, 29% on Mo, 11% on Ge", "1.94: up, empty, 59% on Mo, 39% on Se", "0.83: down, empty, 64% on Mo, 30% on Se, 6% on Ge", "0.96: down, empty, 67% on Mo, 31% on Se", "1.74: down, empty, 59% on Se, 31% on Mo, 10% on Ge", "1.80: down, empty, 69% on Mo, 30% on Se"], "r²SCAN+rVV10 with spin–orbit coupling": ["0.35: empty", "0.39: empty", "0.48: empty", "1.17 (×2): empty", "1.22: empty", "1.32: empty"]}, "charge_correction_eV": 0.7, "nearest_atoms": ["Ge 0.00 0.00 0.00", "Se 0.00 1.99 -1.61", "Se 1.72 -0.99 -1.61", "Se -1.72 -1.00 1.61", "Se 1.72 -0.99 1.61", "Se -1.72 -1.00 -1.61", "Se 0.00 1.99 1.61", "Mo -3.41 -0.03 0.00", "Mo -1.73 -2.94 0.00", "Mo -1.69 2.97 0.00", "Mo 1.72 -2.95 0.00", "Mo 1.68 2.97 0.00", "Mo 3.42 -0.03 0.00"], "next_states_found": [{"higher_by_eV": {"HSE06": 0.01}, "net_spin_μB": 3, "structure": "One Ge lies on a site of Mo, with 6 Se at 2.56 Å."}, {"higher_by_eV": {"HSE06": 0.2}, "net_spin_μB": 1, "structure": "One Ge lies 0.42 Å along the normal and 0.54 Å sideways from a site of Mo, with 5 Se at 2.41 (×2), 2.50 and 2.54 (×2) Å and 2 Mo at 2.90 and 2.93 Å. From it, that site's other neighbours are 1 Se at 3.48 Å. The sheet bends by 0.2 Å across the cell."}]}, {"charge": 0, "method": "HSE06", "net_spin_μB": 2, "structure": "One Ge lies 0.34 Å along the normal and 0.51 Å sideways from a site of Mo, with 5 Se at 2.43 (×2), 2.48 (×2) and 2.54 Å and 2 Mo at 2.95 Å. From it, that site's other neighbours are 1 Se at 3.40 Å.", "largest_moments_μB": ["Mo 0.49", "Mo 0.49", "Mo 0.37", "Mo 0.37", "Se 0.13", "Mo 0.07", "Mo 0.07"], "Bader_charges_e": ["Ge +0.97"], "one_electron_levels_in_the_gap_eV": {"HSE06": ["0.00: up, filled, 52% on Mo, 45% on Se", "0.14 (×2): up, filled, 66% on Mo, 33% on Se", "1.63: up, empty, 72% on Mo, 27% on Se", "1.91: up, empty, 51% on Se, 41% on Mo, 7% on Ge", "0.01: down, filled, 65% on Se, 33% on Mo", "0.10: down, filled, 63% on Mo, 32% on Se", "1.09: down, empty, 55% on Mo, 40% on Se, 5% on Ge", "1.16: down, empty, 69% on Mo, 29% on Se"], "r²SCAN+rVV10 with spin–orbit coupling": ["0.05: filled", "0.16: filled", "0.22: filled", "0.51: empty", "0.57: empty", "1.22 (×2): empty", "1.36: empty"]}, "nearest_atoms": ["Ge 0.00 0.00 -0.39", "Se 2.03 -1.17 -1.37", "Se 0.48 1.61 1.44", "Se -1.16 -1.22 1.44", "Se 0.47 1.87 -1.86", "Se -1.38 -1.34 -1.86", "Se 2.25 -1.30 1.81", "Mo -2.93 -0.22 -0.13", "Mo -1.27 2.65 -0.13", "Mo 2.17 -3.16 0.13", "Mo 3.83 -0.30 0.13", "Mo 2.12 2.72 -0.07", "Mo -1.30 -3.19 -0.07", "Se -2.91 1.68 -1.77", "Se -2.85 1.64 1.54"], "next_states_found": [{"higher_by_eV": {"HSE06": 0.01}, "net_spin_μB": 2, "structure": "One Ge lies on a site of Mo, with 6 Se at 2.54 (×4) and 2.60 (×2) Å."}, {"higher_by_eV": {"HSE06": 0.03}, "net_spin_μB": 0, "structure": "One Ge lies 0.33 Å along the normal and 0.49 Å sideways from a site of Mo, with 5 Se at 2.43 (×2), 2.48 (×2) and 2.54 Å and 2 Mo at 2.96 Å. From it, that site's other neighbours are 1 Se at 3.39 Å. Its moments are opposed (a broken-symmetry state), so this isn't a true gap between multiplets."}]}, {"charge": -1, "method": "HSE06", "net_spin_μB": 1, "structure": "One Ge lies on a site of Mo, with 6 Se at 2.52 (×2) and 2.57 (×4) Å.", "largest_moments_μB": ["Mo 0.46", "Mo 0.46", "Mo 0.28", "Mo -0.28", "Mo 0.27", "Mo -0.27", "Mo 0.09"], "Bader_charges_e": ["Ge +1.04"], "one_electron_levels_in_the_gap_eV": {"HSE06": ["0.05: up, filled, 69% on Mo, 28% on Se", "0.29: up, filled, 69% on Mo, 29% on Se", "0.44: up, filled, 68% on Mo, 30% on Se", "1.77: up, empty, 67% on Mo, 32% on Se", "1.83: up, empty, 59% on Se, 31% on Mo, 10% on Ge", "0.32: down, filled, 67% on Mo, 28% on Se, 6% on Ge", "0.38: down, filled, 68% on Mo, 30% on Se", "1.21: down, empty, 66% on Mo, 31% on Se", "1.90: down, empty, 58% on Se, 34% on Mo, 9% on Ge"], "r²SCAN+rVV10 with spin–orbit coupling": ["0.03: filled", "0.23: filled", "0.26: filled", "0.38 (×2): filled", "0.70: empty", "1.37 (×2): empty", "1.42: empty"]}, "charge_correction_eV": 0.72, "nearest_atoms": ["Ge 0.00 0.00 0.00", "Se 1.70 -0.98 1.59", "Se 1.70 -0.98 -1.59", "Se 0.01 2.00 -1.60", "Se -1.73 -1.01 1.60", "Se -1.73 -1.01 -1.60", "Se 0.01 2.01 1.60", "Mo 1.70 -2.94 0.00", "Mo 3.40 -0.01 0.00", "Mo -1.70 -2.96 0.00", "Mo 1.71 2.96 0.00", "Mo -3.42 -0.07 0.00", "Mo -1.65 3.00 0.00"], "next_states_found": [{"higher_by_eV": {"HSE06": 0.09}, "net_spin_μB": 1, "structure": "One Ge lies 0.29 Å along the normal and 0.39 Å sideways from a site of Mo, with 5 Se at 2.44 (×2), 2.46 and 2.50 (×2) Å and 2 Mo at 3.06 Å. From it, that site's other neighbours are 1 Se at 3.25 Å."}]}, {"charge": -2, "method": "HSE06", "net_spin_μB": 0, "structure": "One Ge lies on a site of Mo, with 6 Se at 2.54 Å.", "Bader_charges_e": ["Ge +1.09"], "one_electron_levels_in_the_gap_eV": {"HSE06": ["0.33: filled, 69% on Mo, 25% on Se, 5% on Ge", "0.61 (×2): filled, 67% on Mo, 31% on Se"], "r²SCAN+rVV10 with spin–orbit coupling": ["0.25 (×2): filled", "0.50 (×2): filled", "0.56 (×2): filled"]}, "charge_correction_eV": 2.89, "nearest_atoms": ["Ge 0.00 0.00 0.00", "Se 0.00 1.98 -1.59", "Se 1.72 -0.99 -1.59", "Se 1.72 -0.99 1.59", "Se -1.72 -0.99 1.59", "Se 0.00 1.98 1.59", "Se -1.72 -0.99 -1.59", "Mo 1.71 -2.95 0.00", "Mo -1.71 -2.95 0.00", "Mo -1.70 2.96 0.00", "Mo 3.41 0.00 0.00", "Mo 1.70 2.96 0.00", "Mo -3.41 -0.01 0.00"]}], "lowest_neutral_shapes_of_the_search": [{"method": "r²SCAN+rVV10, roughly, in the small cell", "above_the_lowest_eV": 0.0, "net_spin_μB": 2, "structure": "One Ge lies on a site of Mo, with 6 Se at 2.55 (×4) and 2.59 (×2) Å."}, {"method": "r²SCAN+rVV10, roughly, in the small cell", "above_the_lowest_eV": 0.08, "net_spin_μB": 2, "structure": "One Ge lies 0.33 Å along the normal and 0.57 Å sideways from a site of Mo, with 5 Se at 2.44 (×2), 2.50 (×2) and 2.55 Å and 2 Mo at 2.91 Å. From it, that site's other neighbours are 1 Se at 3.46 Å."}], "run_times": ["r²SCAN+rVV10 single point in our DFT code (48 atoms): 16 s on 4 vCPUs (AMD EPYC).", "r²SCAN+rVV10 rough relaxations of the search, up to eight in turn, in our DFT code, 18 runs (48 atoms): 29 to 1,902 s each on 4 vCPUs (AMD EPYC, Intel Xeon).", "relaxations with a learned potential, and not DFT (48 atoms): 11 s on one shared H100.", "relaxations with the learned potential PET-MAD, and not DFT (48 atoms): 70 s on 16 vCPUs (Intel Xeon).", "r²SCAN+rVV10 single point in our DFT code, 7 runs (108 atoms): 37 to 346 s each on 16 vCPUs (AMD EPYC, Intel Xeon).", "r²SCAN+rVV10 relaxation in our DFT code, 14 runs (108 atoms): 84 to 530 s each on 16 vCPUs (AMD EPYC, AMD EPYC 9755, Intel Xeon).", "HSE06 single point in our DFT code (108 atoms): 18 s on one H200.", "HSE06 relaxation in our DFT code, 14 runs (108 atoms): 13 to 36 s each on one H100.", "HSE06 search for a lower electronic state in our DFT code, 8 runs (108 atoms): 49 to 176 s each on one H100.", "r²SCAN+rVV10 search for a lower electronic state in our DFT code, 10 runs (108 atoms): 201 to 2,748 s each on 16 vCPUs (AMD EPYC, Intel Xeon).", "screened hybrid single point in our DFT code (108 atoms): 23 s on one H200.", "screened hybrid single point with a search for a lower electronic state in our DFT code, 5 runs (108 atoms): 55 to 122 s each on one H100.", "rev-vdW-DF2 single point in our DFT code (108 atoms): 30 s on 16 vCPUs (AMD EPYC).", "rev-vdW-DF2 relaxation with a search for a lower electronic state in our DFT code, 5 runs (108 atoms): 118 to 502 s each on 16 vCPUs (AMD EPYC, Intel Xeon).", "r²SCAN+rVV10 spin–orbit single point in our DFT code (108 atoms): 14 s on one H200.", "r²SCAN+rVV10 spin–orbit single point with a search for a lower electronic state in our DFT code, 5 runs (108 atoms): 25 to 69 s each on one H100."]}